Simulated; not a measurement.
{"material": "amorphous Sr₀.₇Al₀.₃O₁.₁₅ on GaN", "family": "amorphous insulators on GaN and silicon carbide", "design": {"channel": "GaN", "host": "Sr", "guest": "Al", "share": 0.3, "nitrogen": 0}, "what": "one periodic stack of amorphous Sr₀.₇Al₀.₃O₁.₁₅ and GaN(0001), with two interfaces", "formula": "Al16Ga120Sr37H18N120O70", "method": "Quenched from the melt with the learned potential PET-MAD, and partly relaxed in r²SCAN with the channel's inner planes held. The barriers use this stack's line-up, HSE06 edges for the channel, and dielectric-dependent PBE0 edges for the vibrating glass. The channel is two mirrored halves, whose backs are capped with hydrogen and face each other across a gap.", "check_against_measurements": {"summary": "Barriers for holes were compared with 18 photoemission values from three groups, mostly of simple oxides on GaN. A change of insulator within one group's values was 0.63 eV off, against 1.03 eV for predicting no change, but among the metal oxides alone it was hardly better than predicting no change. Barriers for electrons failed the same check (1.6 eV off, no better than no change), and oxynitrides, the interface's own dipole and the other properties are unchecked.", "properties": {"barrier for holes": {"bar": "missed, with an error in a change of 0.63 eV, where 0.5 was allowed and predicting no change gives 1.03", "least_change_taken_as_resolved": "0.65 eV"}}, "failed": {"barrier for electrons": "an error in a change of 1.63 eV, against a bar of 0.50 and 1.60 for predicting no change"}}, "known_limit": "Against 12 measured cases on GaN and SiC, ten of this method's conduction edges were within about 0.8 eV, as often high as low. MgO's was about 3 eV too low, and that of an oxide of Al and Ti 1.5 eV too high. So a change in the barrier for electrons between insulators was no better than predicting none.", "caveats": ["By our own rule, a cell is partly crystallised if its cations' strongest Bragg peak is over half a perfect crystal's. Glassy ones have 0.15 to 0.4 of it, and some lie between.", "The hybrid's gaps of these glasses can miss those of real films by about 2 eV either way. Silica's is 9.9 eV against a measured 8.9 (Afanas'ev and Stesmans, 2000), and MgO's barriers on GaN are 2.3 eV for holes and 0.1 for electrons, against a measured 1.2 and 2.8 (Supardan and colleagues, 2019)."], "quench_ps": 13.8, "partly_crystallised": false, "strongest_bragg_peak_of_the_cations": 0.277, "barriers_ev": {"electrons": 1.878, "holes": 0.251}, "r2scan_gap_at_one_k_point_ev": 1.449, "largest_force_left_ev_angstrom": 0.169, "structure_from_learned_potential": {"lattice_angstrom": [[9.567, 5.524, 0.0], [-9.567, 5.524, 0.0], [0.0, 0.0, 49.94]], "sites_fractional": [["Ga", 0.0069, 0.5041, 0.5642], ["Ga", 0.1729, 0.8347, 0.5616], ["Ga", 0.9999, 0.9975, 0.5543], ["Ga", 0.1677, 0.3352, 0.5518], ["Ga", 0.3375, 0.6639, 0.5612], ["Ga", 0.3395, 0.1703, 0.5652], ["Ga", 0.5071, 0.5006, 0.5627], ["Ga", 0.6679, 0.8331, 0.5608], ["Ga", 0.5043, 0.999, 0.5644], ["Ga", 0.6734, 0.3344, 0.5641], ["Ga", 0.837, 0.6643, 0.5621], ["Ga", 0.8481, 0.1651, 0.5641], ["N", 0.171, 0.6672, 0.5486], ["N", 0.3391, 0.0058, 0.5501], ["N", 0.1693, 0.1661, 0.5489], ["N", 0.3396, 0.4985, 0.5484], ["N", 0.5024, 0.8334, 0.5486], ["N", 0.5033, 0.3326, 0.55], ["N", 0.6708, 0.6663, 0.5484], ["N", 0.8352, 0.9991, 0.5476], ["N", 0.6758, 0.1641, 0.5515], ["N", 0.839, 0.5002, 0.5493], ["N", 0.0049, 0.833, 0.5489], ["N", 0.0011, 0.3355, 0.548], ["Ga", 0.1665, 0.6659, 0.5101], ["Ga", 0.335, 0.0012, 0.5108], ["Ga", 0.1691, 0.1657, 0.5082], ["Ga", 0.3377, 0.5034, 0.5087], ["Ga", 0.5003, 0.8344, 0.51], ["Ga", 0.5011, 0.3333, 0.5108], ["Ga", 0.6674, 0.6665, 0.5099], ["Ga", 0.8312, 0.0002, 0.5087], ["Ga", 0.6672, 0.166, 0.5115], ["Ga", 0.8335, 0.4993, 0.5105], ["Ga", 0.0003, 0.8303, 0.509], ["Ga", 0.9963, 0.3338, 0.5089], ["N", 0.0, 0.5, 0.497], ["N", 0.1667, 0.8333, 0.497], ["N", 0.0, 0.0, 0.497], ["N", 0.1667, 0.3333, 0.497], ["N", 0.3333, 0.6667, 0.497], ["N", 0.3333, 0.1667, 0.497], ["N", 0.5, 0.5, 0.497], ["N", 0.6667, 0.8333, 0.497], ["N", 0.5, 0.0, 0.497], ["N", 0.6667, 0.3333, 0.497], ["N", 0.8333, 0.6667, 0.497], ["N", 0.8333, 0.1667, 0.497], ["Ga", 0.0, 0.5, 0.4578], ["Ga", 0.1667, 0.8333, 0.4578], ["Ga", 0.0, 0.0, 0.4578], ["Ga", 0.1667, 0.3333, 0.4578], ["Ga", 0.3333, 0.6667, 0.4578], ["Ga", 0.3333, 0.1667, 0.4578], ["Ga", 0.5, 0.5, 0.4578], ["Ga", 0.6667, 0.8333, 0.4578], ["Ga", 0.5, 0.0, 0.4578], ["Ga", 0.6667, 0.3333, 0.4578], ["Ga", 0.8333, 0.6667, 0.4578], ["Ga", 0.8333, 0.1667, 0.4578], ["N", 0.1667, 0.6667, 0.445], ["N", 0.3333, 1.0, 0.445], ["N", 0.1667, 0.1667, 0.445], ["N", 0.3333, 0.5, 0.445], ["N", 0.5, 0.8333, 0.445], ["N", 0.5, 0.3333, 0.445], ["N", 0.6667, 0.6667, 0.445], ["N", 0.8333, 1.0, 0.445], ["N", 0.6667, 0.1667, 0.445], ["N", 0.8333, 0.5, 0.445], ["N", 0.0, 0.8333, 0.445], ["N", 1.0, 0.3333, 0.445], ["Ga", 0.1667, 0.6667, 0.4058], ["Ga", 0.3333, 1.0, 0.4058], ["Ga", 0.1667, 0.1667, 0.4058], ["Ga", 0.3333, 0.5, 0.4058], ["Ga", 0.5, 0.8333, 0.4058], ["Ga", 0.5, 0.3333, 0.4058], ["Ga", 0.6667, 0.6667, 0.4058], ["Ga", 0.8333, 1.0, 0.4058], ["Ga", 0.6667, 0.1667, 0.4058], ["Ga", 0.8333, 0.5, 0.4058], ["Ga", 0.0, 0.8333, 0.4058], ["Ga", 1.0, 0.3333, 0.4058], ["N", 0.0, 0.5, 0.393], ["N", 0.1667, 0.8333, 0.393], ["N", 0.0, 0.0, 0.393], ["N", 0.1667, 0.3333, 0.393], ["N", 0.3333, 0.6667, 0.393], ["N", 0.3333, 0.1667, 0.393], ["N", 0.5, 0.5, 0.393], ["N", 0.6667, 0.8333, 0.393], ["N", 0.5, 0.0, 0.393], ["N", 0.6667, 0.3333, 0.393], ["N", 0.8333, 0.6667, 0.393], ["N", 0.8333, 0.1667, 0.393], ["Ga", 0.0, 0.5, 0.3538], ["Ga", 0.1667, 0.8333, 0.3538], ["Ga", 0.0, 0.0, 0.3538], ["Ga", 0.1667, 0.3333, 0.3538], ["Ga", 0.3333, 0.6667, 0.3538], ["Ga", 0.3333, 0.1667, 0.3538], ["Ga", 0.5, 0.5, 0.3538], ["Ga", 0.6667, 0.8333, 0.3538], ["Ga", 0.5, 0.0, 0.3538], ["Ga", 0.6667, 0.3333, 0.3538], ["Ga", 0.8333, 0.6667, 0.3538], ["Ga", 0.8333, 0.1667, 0.3538], ["N", 0.1667, 0.6667, 0.341], ["N", 0.3333, 1.0, 0.341], ["N", 0.1667, 0.1667, 0.341], ["N", 0.3333, 0.5, 0.341], ["N", 0.5, 0.8333, 0.341], ["N", 0.5, 0.3333, 0.341], ["N", 0.6667, 0.6667, 0.341], ["N", 0.8333, 1.0, 0.341], ["N", 0.6667, 0.1667, 0.341], ["N", 0.8333, 0.5, 0.341], ["N", 0.0, 0.8333, 0.341], ["N", 1.0, 0.3333, 0.341], ["H", 0.3333, 1.0, 0.3206], ["H", 0.1667, 0.1667, 0.3206], ["H", 0.3333, 0.5, 0.3206], ["H", 0.5, 0.8333, 0.3206], ["H", 0.6667, 0.6667, 0.3206], ["H", 0.6667, 0.1667, 0.3206], ["H", 0.8333, 0.5, 0.3206], ["H", 0.0, 0.8333, 0.3206], ["H", 1.0, 0.3333, 0.3206], ["Ga", 0.0012, 0.5038, 0.0004], ["Ga", 0.1664, 0.839, 0.9984], ["Ga", 0.9983, 0.9999, 0.0007], ["Ga", 0.165, 0.3325, 0.0083], ["Ga", 0.3345, 0.6711, 0.0011], ["Ga", 0.3349, 0.17, 0.9995], ["Ga", 0.5028, 0.5009, 0.0004], ["Ga", 0.6697, 0.8374, 0.0013], ["Ga", 0.4997, 0.9976, 0.9981], ["Ga", 0.6639, 0.3301, 0.0005], ["Ga", 0.8311, 0.6637, 0.9971], ["Ga", 0.8334, 0.1714, 0.0007], ["N", 0.1674, 0.6724, 0.0124], ["N", 0.3354, 0.0022, 0.012], ["N", 0.1651, 0.1651, 0.0137], ["N", 0.3335, 0.5003, 0.0129], ["N", 0.5029, 0.8361, 0.0137], ["N", 0.498, 0.3332, 0.0136], ["N", 0.6689, 0.6697, 0.0124], ["N", 0.836, 0.0056, 0.0131], ["N", 0.6649, 0.164, 0.0125], ["N", 0.8321, 0.4998, 0.0126], ["N", 0.9952, 0.8314, 0.012], ["N", 0.9994, 0.3354, 0.014], ["Ga", 0.1667, 0.6681, 0.0517], ["Ga", 0.334, 0.9998, 0.0512], ["Ga", 0.1668, 0.1642, 0.0531], ["Ga", 0.336, 0.5023, 0.0529], ["Ga", 0.501, 0.8349, 0.0522], ["Ga", 0.4997, 0.3329, 0.0522], ["Ga", 0.6682, 0.6674, 0.0517], ["Ga", 0.8338, 0.0007, 0.0522], ["Ga", 0.6654, 0.1658, 0.0518], ["Ga", 0.8327, 0.5005, 0.0516], ["Ga", 0.9989, 0.8317, 0.0514], ["Ga", 0.9978, 0.3337, 0.0533], ["N", 0.0, 0.5, 0.0648], ["N", 0.1667, 0.8333, 0.0648], ["N", 0.0, 0.0, 0.0648], ["N", 0.1667, 0.3333, 0.0648], ["N", 0.3333, 0.6667, 0.0648], ["N", 0.3333, 0.1667, 0.0648], ["N", 0.5, 0.5, 0.0648], ["N", 0.6667, 0.8333, 0.0648], ["N", 0.5, 0.0, 0.0648], ["N", 0.6667, 0.3333, 0.0648], ["N", 0.8333, 0.6667, 0.0648], ["N", 0.8333, 0.1667, 0.0648], ["Ga", 0.0, 0.5, 0.104], ["Ga", 0.1667, 0.8333, 0.104], ["Ga", 0.0, 0.0, 0.104], ["Ga", 0.1667, 0.3333, 0.104], ["Ga", 0.3333, 0.6667, 0.104], ["Ga", 0.3333, 0.1667, 0.104], ["Ga", 0.5, 0.5, 0.104], ["Ga", 0.6667, 0.8333, 0.104], ["Ga", 0.5, 0.0, 0.104], ["Ga", 0.6667, 0.3333, 0.104], ["Ga", 0.8333, 0.6667, 0.104], ["Ga", 0.8333, 0.1667, 0.104], ["N", 0.1667, 0.6667, 0.1168], ["N", 0.3333, 1.0, 0.1168], ["N", 0.1667, 0.1667, 0.1168], ["N", 0.3333, 0.5, 0.1168], ["N", 0.5, 0.8333, 0.1168], ["N", 0.5, 0.3333, 0.1168], ["N", 0.6667, 0.6667, 0.1168], ["N", 0.8333, 1.0, 0.1168], ["N", 0.6667, 0.1667, 0.1168], ["N", 0.8333, 0.5, 0.1168], ["N", 0.0, 0.8333, 0.1168], ["N", 1.0, 0.3333, 0.1168], ["Ga", 0.1667, 0.6667, 0.156], ["Ga", 0.3333, 1.0, 0.156], ["Ga", 0.1667, 0.1667, 0.156], ["Ga", 0.3333, 0.5, 0.156], ["Ga", 0.5, 0.8333, 0.156], ["Ga", 0.5, 0.3333, 0.156], ["Ga", 0.6667, 0.6667, 0.156], ["Ga", 0.8333, 1.0, 0.156], ["Ga", 0.6667, 0.1667, 0.156], ["Ga", 0.8333, 0.5, 0.156], ["Ga", 0.0, 0.8333, 0.156], ["Ga", 1.0, 0.3333, 0.156], ["N", 0.0, 0.5, 0.1688], ["N", 0.1667, 0.8333, 0.1688], ["N", 0.0, 0.0, 0.1688], ["N", 0.1667, 0.3333, 0.1688], ["N", 0.3333, 0.6667, 0.1688], ["N", 0.3333, 0.1667, 0.1688], ["N", 0.5, 0.5, 0.1688], ["N", 0.6667, 0.8333, 0.1688], ["N", 0.5, 0.0, 0.1688], ["N", 0.6667, 0.3333, 0.1688], ["N", 0.8333, 0.6667, 0.1688], ["N", 0.8333, 0.1667, 0.1688], ["Ga", 0.0, 0.5, 0.208], ["Ga", 0.1667, 0.8333, 0.208], ["Ga", 0.0, 0.0, 0.208], ["Ga", 0.1667, 0.3333, 0.208], ["Ga", 0.3333, 0.6667, 0.208], ["Ga", 0.3333, 0.1667, 0.208], ["Ga", 0.5, 0.5, 0.208], ["Ga", 0.6667, 0.8333, 0.208], ["Ga", 0.5, 0.0, 0.208], ["Ga", 0.6667, 0.3333, 0.208], ["Ga", 0.8333, 0.6667, 0.208], ["Ga", 0.8333, 0.1667, 0.208], ["N", 0.1667, 0.6667, 0.2208], ["N", 0.3333, 1.0, 0.2208], ["N", 0.1667, 0.1667, 0.2208], ["N", 0.3333, 0.5, 0.2208], ["N", 0.5, 0.8333, 0.2208], ["N", 0.5, 0.3333, 0.2208], ["N", 0.6667, 0.6667, 0.2208], ["N", 0.8333, 1.0, 0.2208], ["N", 0.6667, 0.1667, 0.2208], ["N", 0.8333, 0.5, 0.2208], ["N", 0.0, 0.8333, 0.2208], ["N", 1.0, 0.3333, 0.2208], ["H", 0.3333, 1.0, 0.2413], ["H", 0.1667, 0.1667, 0.2413], ["H", 0.3333, 0.5, 0.2413], ["H", 0.5, 0.8333, 0.2413], ["H", 0.6667, 0.6667, 0.2413], ["H", 0.6667, 0.1667, 0.2413], ["H", 0.8333, 0.5, 0.2413], ["H", 0.0, 0.8333, 0.2413], ["H", 1.0, 0.3333, 0.2413], ["O", 0.3047, 0.7897, 0.6428], ["O", 0.4931, 0.1492, 0.655], ["Sr", 0.3417, 0.4943, 0.9377], ["O", 0.4906, 0.3171, 0.774], ["O", 0.5001, 0.9732, 0.9611], ["O", 0.08, 0.261, 0.7212], ["Al", 0.5024, 0.751, 0.7163], ["O", 0.6903, 0.8777, 0.9639], ["O", 0.6751, 0.6764, 0.8728], ["Sr", 0.6633, 0.0619, 0.7665], ["Al", 0.8801, 0.3252, 0.8049], ["O", 0.175, 0.6088, 0.8971], ["Sr", 0.0333, 0.6771, 0.7957], ["O", 0.8406, 0.6232, 0.7218], ["O", 0.4163, 0.913, 0.7763], ["Al", 0.062, 0.0953, 0.7239], ["Al", 0.6832, 0.6817, 0.6084], ["Sr", 0.3597, 0.7294, 0.814], ["Al", 0.5131, 0.8264, 0.9506], ["Sr", 0.0216, 0.5607, 0.8582], ["Sr", 0.454, 0.055, 0.8255], ["Sr", 0.5216, 0.3521, 0.6301], ["O", 0.4456, 0.2902, 0.8307], ["O", 0.7993, 0.1393, 0.66], ["Sr", 0.0377, 0.0726, 0.801], ["O", 0.1776, 0.8242, 0.5982], ["O", 0.471, 0.9589, 0.6003], ["O", 0.0136, 0.4927, 0.5999], ["Sr", 0.8418, 0.9728, 0.6338], ["Sr", 0.6759, 0.7658, 0.8293], ["O", 0.8422, 0.0094, 0.916], ["Sr", 0.4862, 0.432, 0.8704], ["O", 0.3102, 0.1877, 0.6007], ["O", 0.1895, 0.0326, 0.9149], ["O", 0.4279, 0.5831, 0.8372], ["O", 0.4888, 0.5843, 0.7207], ["Sr", 0.0668, 0.147, 0.8959], ["O", 0.5195, 0.4965, 0.9641], ["Al", 0.7167, 0.3717, 0.899], ["Al", 0.154, 0.0151, 0.949], ["O", 0.7566, 0.4686, 0.8686], ["O", 0.6856, 0.7088, 0.6423], ["O", 0.6905, 0.8362, 0.5967], ["Al", 0.3171, 0.7974, 0.6082], ["O", 0.8342, 0.6785, 0.5986], ["Sr", 0.8355, 0.3024, 0.6225], ["O", 0.5688, 0.9128, 0.842], ["O", 0.2214, 0.7939, 0.8396], ["O", 0.6073, 0.1945, 0.8922], ["Sr", 0.1177, 0.9136, 0.8626], ["Sr", 0.4653, 0.5376, 0.7693], ["O", 0.8608, 0.4012, 0.9188], ["Al", 0.1269, 0.4329, 0.8967], ["Sr", 0.4233, 0.6406, 0.6442], ["Sr", 0.6936, 0.3068, 0.6835], ["Sr", 0.0664, 0.6886, 0.7038], ["O", 0.9399, 0.4752, 0.6672], ["Al", 0.937, 0.346, 0.9433], ["O", 0.1486, 0.8638, 0.9625], ["Al", 0.8174, 0.6509, 0.8683], ["O", 0.0845, 0.0891, 0.6502], ["O", 0.6191, 0.4388, 0.9168], ["Al", 0.0688, 0.9914, 0.6794], ["Sr", 0.4654, 0.1334, 0.9323], ["O", 0.6949, 0.2032, 0.7273], ["Al", 0.8478, 0.0287, 0.95], ["Sr", 0.1887, 0.3632, 0.838], ["Sr", 0.5445, 0.9776, 0.6493], ["Sr", 0.036, 0.3276, 0.6769], ["Sr", 0.754, 0.1339, 0.8654], ["O", 0.6404, 0.8644, 0.7396], ["O", 0.8983, 0.7012, 0.8366], ["O", 0.8539, 0.4367, 0.7825], ["Sr", 0.7421, 0.7558, 0.9187], ["O", 0.0122, 0.4896, 0.9648], ["O", 0.3003, 0.1613, 0.9636], ["O", 0.9407, 0.7342, 0.8933], ["O", 0.7007, 0.6578, 0.7874], ["Sr", 0.3557, 0.3574, 0.6957], ["O", 0.8569, 0.1837, 0.9629], ["Al", 0.3067, 0.7647, 0.7548], ["O", 0.1482, 0.7695, 0.753], ["O", 0.7244, 0.2418, 0.8237], ["Sr", 0.8193, 0.7924, 0.748], ["O", 0.9956, 0.0134, 0.9625], ["O", 0.0399, 0.014, 0.7545], ["O", 0.916, 0.1618, 0.5981], ["O", 0.0613, 0.0914, 0.8492], ["O", 0.2801, 0.4206, 0.8897], ["O", 0.2441, 0.3135, 0.7924], ["O", 0.5146, 0.7517, 0.9202], ["O", 0.261, 0.4111, 0.6565], ["Sr", 0.7064, 0.4113, 0.7464], ["Sr", 0.0395, 0.667, 0.9306], ["Sr", 0.2642, 0.0077, 0.6356], ["O", 0.5715, 0.8191, 0.684], ["Sr", 0.1001, 0.3796, 0.7642], ["O", 0.5229, 0.5312, 0.5993], ["O", 0.6707, 0.3315, 0.5998], ["O", 0.0803, 0.3438, 0.928], ["O", 0.3339, 0.6566, 0.5976], ["O", 0.3505, 0.7619, 0.7214], ["Sr", 0.2789, 0.0245, 0.7532], ["Al", 0.36, 0.2494, 0.7994], ["Al", 0.6543, 0.471, 0.9512], ["O", 0.6431, 0.319, 0.9643], ["Sr", 0.6834, 0.4455, 0.8148], ["O", 0.9294, 0.9702, 0.7011], ["O", 0.8085, 0.6316, 0.96], ["O", 0.0482, 0.4607, 0.8168], ["O", 0.199, 0.0922, 0.7052], ["Sr", 0.1675, 0.2785, 0.6169], ["O", 0.3708, 0.6811, 0.9659], ["O", 0.9034, 0.1944, 0.7891], ["Sr", 0.7064, 0.6646, 0.6875], ["O", 0.2886, 0.6158, 0.7713], ["Sr", 0.7527, 0.039, 0.7045], ["Sr", 0.9984, 0.6552, 0.6314], ["Sr", 0.4195, 0.728, 0.8768], ["O", 0.2602, 0.0655, 0.7993], ["O", 0.0056, 0.3322, 0.8723], ["O", 0.5736, 0.4278, 0.6777], ["O", 0.0613, 0.839, 0.6687]]}, "structure_after_r2scan": {"lattice_angstrom": [[9.567, 5.524, 0.0], [-9.567, 5.524, 0.0], [0.0, 0.0, 49.94]], "sites_fractional": [["Ga", 0.004, 0.5031, 0.5645], ["Ga", 0.1701, 0.8341, 0.5616], ["Ga", 0.9974, 0.9978, 0.5553], ["Ga", 0.1656, 0.3346, 0.5527], ["Ga", 0.3353, 0.664, 0.5615], ["Ga", 0.3352, 0.1692, 0.5651], ["Ga", 0.5049, 0.5007, 0.5627], ["Ga", 0.6661, 0.833, 0.5607], ["Ga", 0.5016, 0.9985, 0.5645], ["Ga", 0.67, 0.3333, 0.5639], ["Ga", 0.8339, 0.6637, 0.5626], ["Ga", 0.8452, 0.1644, 0.5641], ["N", 0.1686, 0.6666, 0.5486], ["N", 0.3367, 0.0052, 0.55], ["N", 0.1668, 0.1656, 0.5485], ["N", 0.3371, 0.4985, 0.5485], ["N", 0.5002, 0.8331, 0.5486], ["N", 0.5004, 0.3321, 0.5499], ["N", 0.6689, 0.666, 0.5483], ["N", 0.8333, 0.9991, 0.5474], ["N", 0.6733, 0.1635, 0.5513], ["N", 0.8364, 0.5001, 0.5495], ["N", 0.002, 0.8328, 0.5491], ["N", 0.9995, 0.3351, 0.5482], ["Ga", 0.1662, 0.6659, 0.5103], ["Ga", 0.3349, 0.0012, 0.511], ["Ga", 0.1687, 0.1657, 0.5085], ["Ga", 0.3372, 0.5031, 0.509], ["Ga", 0.5, 0.8344, 0.5101], ["Ga", 0.5007, 0.3332, 0.511], ["Ga", 0.6673, 0.6665, 0.51], ["Ga", 0.8313, 0.0002, 0.5089], ["Ga", 0.6669, 0.1658, 0.5116], ["Ga", 0.8333, 0.4995, 0.5108], ["Ga", 0.9999, 0.8306, 0.5095], ["Ga", 0.9964, 0.334, 0.5093], ["N", 0.0, 0.5, 0.497], ["N", 0.1667, 0.8333, 0.497], ["N", 0.0, 0.0, 0.497], ["N", 0.1667, 0.3333, 0.497], ["N", 0.3333, 0.6667, 0.497], ["N", 0.3333, 0.1667, 0.497], ["N", 0.5, 0.5, 0.497], ["N", 0.6667, 0.8333, 0.497], ["N", 0.5, 0.0, 0.497], ["N", 0.6667, 0.3333, 0.497], ["N", 0.8333, 0.6667, 0.497], ["N", 0.8333, 0.1667, 0.497], ["Ga", 0.0, 0.5, 0.4578], ["Ga", 0.1667, 0.8333, 0.4578], ["Ga", 0.0, 0.0, 0.4578], ["Ga", 0.1667, 0.3333, 0.4578], ["Ga", 0.3333, 0.6667, 0.4578], ["Ga", 0.3333, 0.1667, 0.4578], ["Ga", 0.5, 0.5, 0.4578], ["Ga", 0.6667, 0.8333, 0.4578], ["Ga", 0.5, 0.0, 0.4578], ["Ga", 0.6667, 0.3333, 0.4578], ["Ga", 0.8333, 0.6667, 0.4578], ["Ga", 0.8333, 0.1667, 0.4578], ["N", 0.1667, 0.6667, 0.445], ["N", 0.3333, 1.0, 0.445], ["N", 0.1667, 0.1667, 0.445], ["N", 0.3333, 0.5, 0.445], ["N", 0.5, 0.8333, 0.445], ["N", 0.5, 0.3333, 0.445], ["N", 0.6667, 0.6667, 0.445], ["N", 0.8333, 1.0, 0.445], ["N", 0.6667, 0.1667, 0.445], ["N", 0.8333, 0.5, 0.445], ["N", 0.0, 0.8333, 0.445], ["N", 1.0, 0.3333, 0.445], ["Ga", 0.1667, 0.6667, 0.4058], ["Ga", 0.3333, 1.0, 0.4058], ["Ga", 0.1667, 0.1667, 0.4058], ["Ga", 0.3333, 0.5, 0.4058], ["Ga", 0.5, 0.8333, 0.4058], ["Ga", 0.5, 0.3333, 0.4058], ["Ga", 0.6667, 0.6667, 0.4058], ["Ga", 0.8333, 1.0, 0.4058], ["Ga", 0.6667, 0.1667, 0.4058], ["Ga", 0.8333, 0.5, 0.4058], ["Ga", 0.0, 0.8333, 0.4058], ["Ga", 1.0, 0.3333, 0.4058], ["N", 0.0, 0.5, 0.393], ["N", 0.1667, 0.8333, 0.393], ["N", 0.0, 0.0, 0.393], ["N", 0.1667, 0.3333, 0.393], ["N", 0.3333, 0.6667, 0.393], ["N", 0.3333, 0.1667, 0.393], ["N", 0.5, 0.5, 0.393], ["N", 0.6667, 0.8333, 0.393], ["N", 0.5, 0.0, 0.393], ["N", 0.6667, 0.3333, 0.393], ["N", 0.8333, 0.6667, 0.393], ["N", 0.8333, 0.1667, 0.393], ["Ga", 0.0, 0.5, 0.3538], ["Ga", 0.1667, 0.8333, 0.3538], ["Ga", 0.0, 0.0, 0.3538], ["Ga", 0.1667, 0.3333, 0.3538], ["Ga", 0.3333, 0.6667, 0.3538], ["Ga", 0.3333, 0.1667, 0.3538], ["Ga", 0.5, 0.5, 0.3538], ["Ga", 0.6667, 0.8333, 0.3538], ["Ga", 0.5, 0.0, 0.3538], ["Ga", 0.6667, 0.3333, 0.3538], ["Ga", 0.8333, 0.6667, 0.3538], ["Ga", 0.8333, 0.1667, 0.3538], ["N", 0.1667, 0.6667, 0.341], ["N", 0.3333, 1.0, 0.341], ["N", 0.1667, 0.1667, 0.341], ["N", 0.3333, 0.5, 0.341], ["N", 0.5, 0.8333, 0.341], ["N", 0.5, 0.3333, 0.341], ["N", 0.6667, 0.6667, 0.341], ["N", 0.8333, 1.0, 0.341], ["N", 0.6667, 0.1667, 0.341], ["N", 0.8333, 0.5, 0.341], ["N", 0.0, 0.8333, 0.341], ["N", 1.0, 0.3333, 0.341], ["H", 0.3333, 1.0, 0.3206], ["H", 0.1667, 0.1667, 0.3206], ["H", 0.3333, 0.5, 0.3206], ["H", 0.5, 0.8333, 0.3206], ["H", 0.6667, 0.6667, 0.3206], ["H", 0.6667, 0.1667, 0.3206], ["H", 0.8333, 0.5, 0.3206], ["H", 0.0, 0.8333, 0.3206], ["H", 1.0, 0.3333, 0.3206], ["Ga", 0.9992, 0.5024, 0.9995], ["Ga", 0.165, 0.8381, 0.9982], ["Ga", 0.9968, 0.999, 0.0006], ["Ga", 0.1639, 0.3316, 0.0078], ["Ga", 0.3341, 0.6717, 0.001], ["Ga", 0.3338, 0.1692, 0.9998], ["Ga", 0.5013, 0.5003, 0.9998], ["Ga", 0.6684, 0.8366, 0.0008], ["Ga", 0.4989, 0.9978, 0.9979], ["Ga", 0.6629, 0.3301, 0.0004], ["Ga", 0.8296, 0.6627, 0.9966], ["Ga", 0.8317, 0.1703, 0.0006], ["N", 0.1657, 0.671, 0.0121], ["N", 0.3345, 0.001, 0.0121], ["N", 0.1635, 0.1642, 0.0139], ["N", 0.3326, 0.5002, 0.0128], ["N", 0.5028, 0.8365, 0.0137], ["N", 0.4972, 0.3334, 0.0137], ["N", 0.6677, 0.6692, 0.0122], ["N", 0.8344, 0.0045, 0.0131], ["N", 0.664, 0.1641, 0.0126], ["N", 0.8315, 0.4998, 0.0125], ["N", 0.9938, 0.8305, 0.012], ["N", 0.9983, 0.3349, 0.0137], ["Ga", 0.1662, 0.6679, 0.0514], ["Ga", 0.3339, 0.9995, 0.0511], ["Ga", 0.1666, 0.1643, 0.053], ["Ga", 0.3358, 0.5021, 0.0526], ["Ga", 0.5011, 0.8351, 0.0521], ["Ga", 0.4996, 0.3331, 0.052], ["Ga", 0.6681, 0.6674, 0.0513], ["Ga", 0.8335, 0.0005, 0.0521], ["Ga", 0.6651, 0.1657, 0.0516], ["Ga", 0.8327, 0.5006, 0.0513], ["Ga", 0.9985, 0.8315, 0.0512], ["Ga", 0.9977, 0.3338, 0.053], ["N", 0.0, 0.5, 0.0648], ["N", 0.1667, 0.8333, 0.0648], ["N", 0.0, 0.0, 0.0648], ["N", 0.1667, 0.3333, 0.0648], ["N", 0.3333, 0.6667, 0.0648], ["N", 0.3333, 0.1667, 0.0648], ["N", 0.5, 0.5, 0.0648], ["N", 0.6667, 0.8333, 0.0648], ["N", 0.5, 0.0, 0.0648], ["N", 0.6667, 0.3333, 0.0648], ["N", 0.8333, 0.6667, 0.0648], ["N", 0.8333, 0.1667, 0.0648], ["Ga", 0.0, 0.5, 0.104], ["Ga", 0.1667, 0.8333, 0.104], ["Ga", 0.0, 0.0, 0.104], ["Ga", 0.1667, 0.3333, 0.104], ["Ga", 0.3333, 0.6667, 0.104], ["Ga", 0.3333, 0.1667, 0.104], ["Ga", 0.5, 0.5, 0.104], ["Ga", 0.6667, 0.8333, 0.104], ["Ga", 0.5, 0.0, 0.104], ["Ga", 0.6667, 0.3333, 0.104], ["Ga", 0.8333, 0.6667, 0.104], ["Ga", 0.8333, 0.1667, 0.104], ["N", 0.1667, 0.6667, 0.1168], ["N", 0.3333, 1.0, 0.1168], ["N", 0.1667, 0.1667, 0.1168], ["N", 0.3333, 0.5, 0.1168], ["N", 0.5, 0.8333, 0.1168], ["N", 0.5, 0.3333, 0.1168], ["N", 0.6667, 0.6667, 0.1168], ["N", 0.8333, 1.0, 0.1168], ["N", 0.6667, 0.1667, 0.1168], ["N", 0.8333, 0.5, 0.1168], ["N", 0.0, 0.8333, 0.1168], ["N", 1.0, 0.3333, 0.1168], ["Ga", 0.1667, 0.6667, 0.156], ["Ga", 0.3333, 1.0, 0.156], ["Ga", 0.1667, 0.1667, 0.156], ["Ga", 0.3333, 0.5, 0.156], ["Ga", 0.5, 0.8333, 0.156], ["Ga", 0.5, 0.3333, 0.156], ["Ga", 0.6667, 0.6667, 0.156], ["Ga", 0.8333, 1.0, 0.156], ["Ga", 0.6667, 0.1667, 0.156], ["Ga", 0.8333, 0.5, 0.156], ["Ga", 0.0, 0.8333, 0.156], ["Ga", 1.0, 0.3333, 0.156], ["N", 0.0, 0.5, 0.1688], ["N", 0.1667, 0.8333, 0.1688], ["N", 0.0, 0.0, 0.1688], ["N", 0.1667, 0.3333, 0.1688], ["N", 0.3333, 0.6667, 0.1688], ["N", 0.3333, 0.1667, 0.1688], ["N", 0.5, 0.5, 0.1688], ["N", 0.6667, 0.8333, 0.1688], ["N", 0.5, 0.0, 0.1688], ["N", 0.6667, 0.3333, 0.1688], ["N", 0.8333, 0.6667, 0.1688], ["N", 0.8333, 0.1667, 0.1688], ["Ga", 0.0, 0.5, 0.208], ["Ga", 0.1667, 0.8333, 0.208], ["Ga", 0.0, 0.0, 0.208], ["Ga", 0.1667, 0.3333, 0.208], ["Ga", 0.3333, 0.6667, 0.208], ["Ga", 0.3333, 0.1667, 0.208], ["Ga", 0.5, 0.5, 0.208], ["Ga", 0.6667, 0.8333, 0.208], ["Ga", 0.5, 0.0, 0.208], ["Ga", 0.6667, 0.3333, 0.208], ["Ga", 0.8333, 0.6667, 0.208], ["Ga", 0.8333, 0.1667, 0.208], ["N", 0.1667, 0.6667, 0.2208], ["N", 0.3333, 1.0, 0.2208], ["N", 0.1667, 0.1667, 0.2208], ["N", 0.3333, 0.5, 0.2208], ["N", 0.5, 0.8333, 0.2208], ["N", 0.5, 0.3333, 0.2208], ["N", 0.6667, 0.6667, 0.2208], ["N", 0.8333, 1.0, 0.2208], ["N", 0.6667, 0.1667, 0.2208], ["N", 0.8333, 0.5, 0.2208], ["N", 0.0, 0.8333, 0.2208], ["N", 1.0, 0.3333, 0.2208], ["H", 0.3333, 1.0, 0.2413], ["H", 0.1667, 0.1667, 0.2413], ["H", 0.3333, 0.5, 0.2413], ["H", 0.5, 0.8333, 0.2413], ["H", 0.6667, 0.6667, 0.2413], ["H", 0.6667, 0.1667, 0.2413], ["H", 0.8333, 0.5, 0.2413], ["H", 0.0, 0.8333, 0.2413], ["H", 1.0, 0.3333, 0.2413], ["O", 0.2981, 0.7891, 0.6427], ["O", 0.4845, 0.1479, 0.6546], ["Sr", 0.3342, 0.4981, 0.9372], ["O", 0.4548, 0.2887, 0.7772], ["O", 0.4987, 0.9748, 0.961], ["O", 0.0392, 0.2389, 0.7229], ["Al", 0.4792, 0.7331, 0.7178], ["O", 0.6879, 0.8763, 0.9634], ["O", 0.6726, 0.6764, 0.8718], ["Sr", 0.6322, 0.056, 0.7658], ["Al", 0.8516, 0.313, 0.8063], ["O", 0.1643, 0.5933, 0.8998], ["Sr", 0.0154, 0.6455, 0.7945], ["O", 0.8083, 0.5996, 0.722], ["O", 0.3879, 0.9027, 0.7717], ["Al", 0.0336, 0.0783, 0.7256], ["Al", 0.6781, 0.6822, 0.6089], ["Sr", 0.3655, 0.7677, 0.8132], ["Al", 0.5112, 0.8283, 0.9501], ["Sr", 0.0082, 0.5492, 0.8599], ["Sr", 0.4837, 0.097, 0.844], ["Sr", 0.5102, 0.3462, 0.629], ["O", 0.4198, 0.2907, 0.8342], ["O", 0.7901, 0.1322, 0.6604], ["Sr", 0.9999, 0.0682, 0.8019], ["O", 0.174, 0.8238, 0.5981], ["O", 0.468, 0.9594, 0.6004], ["O", 0.0058, 0.4886, 0.6], ["Sr", 0.8377, 0.9711, 0.6345], ["Sr", 0.6652, 0.7734, 0.8304], ["O", 0.8399, 0.0103, 0.9157], ["Sr", 0.48, 0.4409, 0.8724], ["O", 0.299, 0.1849, 0.6003], ["O", 0.1918, 0.0343, 0.9158], ["O", 0.415, 0.6006, 0.8369], ["O", 0.4741, 0.5704, 0.7237], ["Sr", 0.0648, 0.1335, 0.8944], ["O", 0.513, 0.4946, 0.9635], ["Al", 0.7029, 0.3593, 0.8976], ["Al", 0.1513, 0.0131, 0.9494], ["O", 0.7428, 0.4636, 0.8685], ["O", 0.6781, 0.7137, 0.6425], ["O", 0.6909, 0.8375, 0.5963], ["Al", 0.3142, 0.7987, 0.6084], ["O", 0.829, 0.677, 0.599], ["Sr", 0.8262, 0.2985, 0.6232], ["O", 0.5648, 0.9223, 0.8437], ["O", 0.2173, 0.7744, 0.8456], ["O", 0.5864, 0.1841, 0.8893], ["Sr", 0.0956, 0.9029, 0.8521], ["Sr", 0.4304, 0.5215, 0.7729], ["O", 0.8458, 0.3838, 0.9173], ["Al", 0.1178, 0.4189, 0.8976], ["Sr", 0.4109, 0.6351, 0.6459], ["Sr", 0.6762, 0.3119, 0.6838], ["Sr", 0.0395, 0.675, 0.705], ["O", 0.9178, 0.4669, 0.6662], ["Al", 0.9271, 0.3389, 0.9427], ["O", 0.144, 0.8601, 0.9625], ["Al", 0.8116, 0.6468, 0.8672], ["O", 0.0797, 0.0846, 0.6516], ["O", 0.6087, 0.4275, 0.9167], ["Al", 0.0569, 0.984, 0.6809], ["Sr", 0.4583, 0.1336, 0.9321], ["O", 0.6737, 0.1981, 0.7261], ["Al", 0.8462, 0.0282, 0.9497], ["Sr", 0.1913, 0.3899, 0.8367], ["Sr", 0.5348, 0.9744, 0.6511], ["Sr", 0.0174, 0.3265, 0.6792], ["Sr", 0.7789, 0.1144, 0.8659], ["O", 0.6147, 0.8551, 0.7403], ["O", 0.8891, 0.685, 0.8348], ["O", 0.8191, 0.4182, 0.7832], ["Sr", 0.7368, 0.758, 0.9171], ["O", 0.0015, 0.4846, 0.9639], ["O", 0.2967, 0.1577, 0.9644], ["O", 0.9386, 0.732, 0.8913], ["O", 0.6654, 0.6424, 0.789], ["Sr", 0.3374, 0.3493, 0.6965], ["O", 0.8495, 0.1791, 0.9631], ["Al", 0.2749, 0.7455, 0.7539], ["O", 0.1183, 0.7536, 0.7521], ["O", 0.7123, 0.2434, 0.8285], ["Sr", 0.7853, 0.7705, 0.7496], ["O", 0.9923, 0.0115, 0.9626], ["O", 0.0059, 0.9962, 0.7563], ["O", 0.9128, 0.1613, 0.5979], ["O", 0.9653, 0.0384, 0.8501], ["O", 0.2701, 0.4074, 0.8905], ["O", 0.2164, 0.2977, 0.7944], ["O", 0.5083, 0.7543, 0.9193], ["O", 0.2396, 0.4081, 0.6582], ["Sr", 0.6685, 0.3932, 0.7476], ["Sr", 0.0318, 0.6662, 0.9296], ["Sr", 0.2535, 0.0043, 0.6362], ["O", 0.5489, 0.8027, 0.6855], ["Sr", 0.0693, 0.3655, 0.765], ["O", 0.5201, 0.5309, 0.599], ["O", 0.6633, 0.3262, 0.5995], ["O", 0.0687, 0.329, 0.9286], ["O", 0.3306, 0.658, 0.5977], ["O", 0.3135, 0.7185, 0.7213], ["Sr", 0.2463, 0.0104, 0.7582], ["Al", 0.3291, 0.2291, 0.8035], ["Al", 0.6478, 0.4678, 0.9507], ["O", 0.6385, 0.318, 0.9645], ["Sr", 0.6631, 0.4447, 0.8157], ["O", 0.9094, 0.954, 0.7013], ["O", 0.8026, 0.6285, 0.9597], ["O", 0.0204, 0.4452, 0.8169], ["O", 0.1783, 0.0855, 0.7078], ["Sr", 0.1552, 0.2742, 0.6188], ["O", 0.3703, 0.6841, 0.9658], ["O", 0.8678, 0.1824, 0.789], ["Sr", 0.6889, 0.6605, 0.6878], ["O", 0.2517, 0.6062, 0.7748], ["Sr", 0.7358, 0.0304, 0.7055], ["Sr", 0.996, 0.6539, 0.6319], ["Sr", 0.3945, 0.7352, 0.8765], ["O", 0.2184, 0.0459, 0.8069], ["O", 0.0063, 0.3273, 0.8718], ["O", 0.5486, 0.4273, 0.6754], ["O", 0.0535, 0.8342, 0.6697]]}, "definitions": "The barrier for holes is the channel's valence edge less the insulator's, and that for electrons is the insulator's conduction edge less the channel's. By our own rule, the glass's valence edge passes over one filled level for every 20 anions, which in oxides usually puts it 0.2 to 0.7 eV under the highest, and with nitrogen can put it further. Its conduction edge passes over up to as many empty levels that are spread over fewer than ten atoms.", "run_times": ["r²SCAN and HSE06 on the channel's crystal (4 atoms): 11 s on 16 vCPUs (Intel Xeon).", "melt, quench and vibrations of the glass with PET-MAD, 6 runs (114 atoms): 2,126 to 2,203 s each on 4 vCPUs (AMD EPYC).", "r²SCAN relaxation of the glass in the DFT code, 6 runs (114 atoms): 162 to 556 s each on 16 vCPUs (AMD EPYC, Intel Xeon).", "levels of the glass in the DFT code, once with HSE06 and twice with dielectric-dependent PBE0, 6 runs (114 atoms): 250 to 429 s each on 16 vCPUs (AMD EPYC).", "melt and quench of the insulator on the channel with PET-MAD, 10 runs (291 atoms): 1,224 to 3,970 s each on 16 vCPUs (AMD EPYC).", "r²SCAN relaxation of the stack in the DFT code, 10 runs (381 atoms): 335 to 844 s each on 16 vCPUs (AMD EPYC, Intel Xeon)."]}